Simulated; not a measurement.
{"formula": "Ca6InO8", "space_group": "Fm-3m", "property": "band gap", "method": {"name": "HSE06, without phonons or spin–orbit coupling", "program": "dft", "known_error": "In our tests HSE06 and r²SCAN disagreed on which magnets are half-metals, as on Co₂MnSi and Co₂FeSi, and we have no test of one spin's gap against measurement."}, "notes": ["HSE06 exaggerates a metal's splitting of the spins, and can make a half-metal of one that really has no such gap, or no moments.", "The calculation keeps the crystal's symmetry, so it could miss a gap that needs orbitals or charges to order, or atoms to pair.", "The remaining notes are on the crystal's structure and ground state.", "Without a U, r²SCAN can turn an insulating oxide or halide with moments into a metal.", "r²SCAN can give a metal moments that are too large, or that the real one lacks, and can choose the wrong order."], "caution": "The crystal's structure or ground state is in some doubt; see the notes after the results.", "values": {"band_gap_eV": 0.0, "gap_of_one_spin_eV": 5.48, "sizes_of_the_largest_moments_within_atomic_spheres_μB": {"O": 0.17}}, "structure": {"cell": {"a": 9.539}, "sites": [["Ca", "24d", 0, 0.25, 0.25], ["In", "4a", 0, 0, 0], ["O", "8c", 0.25, 0.25, 0.25], ["O", "24e", 0.2278, 0, 0]], "relaxed_in": "r²SCAN", "starting_structure": "a calculated one from the Alexandria database"}, "ground_state": {"method": "r²SCAN", "program": "dft", "energy_above_hull_meV_per_atom": 80, "band_gap_eV": 0.0, "magnetic_order": "ferromagnetic", "kind_of_order_is_decided_in_this_method": false}, "notes_on_the_results": {"notes": ["It is a half-metal in HSE06: the majority spin has a gap of 5.48 eV, with the Fermi level about 1.0 eV above the gap's lower edge.", "In r²SCAN it is a half-metal too.", "The remaining notes are on the crystal's structure and ground state.", "The magnetic order is undecided, since the lowest states are too close to rank with confidence.", "The ground state's Fermi level lies about 0.2 eV below a gap of about 3.8 eV, with 1 hole between them for every 15 atoms."]}, "run_times": {"this_property": ["HSE06 single point with band energies (15 atoms, 4×4×4 k-mesh, bands at 1 k-point, spin-polarised): 64 s on 16 vCPUs (AMD EPYC)."]}}